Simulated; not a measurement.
{"series": "CCC* → C2* + C*, on the clean faces of conductors", "what_changes": "the face", "about": "These values are gathered from the members' own records, and the series may have further members that aren't given here. A pair of members is compared in the methods that have both. The methods disagree on it if two put it in opposite orders, each by more than any stated margin, and it's otherwise too close to tell if one is within that margin. Signs are counted likewise. A percentage is null where the mean size is within the margin. Agreement between methods doesn't show that they're right.", "quantities": [{"quantity": "the reaction's energy, in eV", "methods_and_checks": ["Plane-wave PAW DFT. rev-vdW-DF2 made the structures and vibrations, from starts that learned potentials proposed, and r²SCAN+rVV10, optB88-vdW and RPBE are single points on those structures. optB88-vdW is close kin to rev-vdW-DF2, so their agreement shows little, and RPBE has no dispersion, so it binds large fragments too weakly. A star marks what is adsorbed. Each fragment is alone in its cell on a clean face, where a film that grows is crowded and rough. Energies are electronic, with no zero-point energy unless they say so. Against 9 binding energies of H, O and small molecules on Ru, Rh and Ir, derived from measurements, the mean absolute error was 0.33 eV (29% of the mean size) in rev-vdW-DF2, 0.49 (43%) in r²SCAN+rVV10, 0.33 (29%) in optB88-vdW and 0.29 (25%) in RPBE. In rev-vdW-DF2, all of them were too strong. RPBE's error is mostly that of NH₃ and two alkanes, which it binds too weakly or not at all. In rev-vdW-DF2, 7 differences between them of over 0.2 eV (0.61 on average) were 25% off, and 100% had the right sign. So rev-vdW-DF2 missed our pass mark (0.2 eV and 25%, with differences under 50% off and 85% right in sign). Trends between faces are barely tested. No measured case had a halogen, a precursor or a large ligand, or was on Mo or a compound. No measured case had B, Si, P, a bare cluster or a C–C scission, and the error in an energy of formation grows with each atom."], "members": [{"member": "Al₃Sc(111)", "note": "C* has an atom of C sunk below the slab's outer ones, and lies 0.60 eV in rev-vdW-DF2 under its lowest pose without that. Sites under a face weren't sought, so another face's or fragment's may have been missed. C2* moves an atom of the slab by 0.87 Å, so it doesn't simply lie on the face as that was cut.", "rev-vdW-DF2": -0.49, "r²SCAN+rVV10": -0.61, "optB88-vdW": -0.55, "RPBE": -0.11}, {"member": "Al₃Ta(110)", "rev-vdW-DF2": 2.12, "r²SCAN+rVV10": 2.41, "optB88-vdW": 2.13, "RPBE": 2.16}, {"member": "Al₃Ti(110)", "rev-vdW-DF2": 1.58, "r²SCAN+rVV10": 1.74, "optB88-vdW": 1.57, "RPBE": 1.68}, {"member": "C54-TiSi₂(111)", "note": "CCC* moves an atom of the slab by 0.86 Å, so it doesn't simply lie on the face as that was cut. C* moves an atom of the slab by 1.31 Å, so it doesn't simply lie on the face as that was cut.", "rev-vdW-DF2": 0.14, "r²SCAN+rVV10": 0.13, "optB88-vdW": 0.16, "RPBE": 0.08}, {"member": "CoAl(110)", "note": "CCC* has a moment, but r²SCAN+rVV10 would make the whole slab a magnet. So that method ran without spin, and its energy includes rev-vdW-DF2's change with spin, of -0.00 eV. CCC* had the program's warning on its electronic state: unconfirmed state. C2* had the program's warning on its electronic state: unconfirmed nonmagnetic state.", "rev-vdW-DF2": -0.07, "r²SCAN+rVV10": -0.11, "optB88-vdW": -0.14, "RPBE": 0.18}, {"member": "CoSi(100)", "note": "C* moves an atom of the slab by 0.83 Å, so it doesn't simply lie on the face as that was cut.", "rev-vdW-DF2": 0.67, "r²SCAN+rVV10": 0.68, "optB88-vdW": 0.63, "RPBE": 0.76}, {"member": "CoSi₂(110)", "rev-vdW-DF2": 0.55, "r²SCAN+rVV10": 0.35, "optB88-vdW": 0.49, "RPBE": 0.46}, {"member": "CoSi₂(111)", "note": "CCC* moves an atom of the slab by 1.05 Å, so it doesn't simply lie on the face as that was cut. C* moves an atom of the slab by 1.04 Å, so it doesn't simply lie on the face as that was cut.", "rev-vdW-DF2": 0.55, "r²SCAN+rVV10": 0.43, "optB88-vdW": 0.45, "RPBE": 0.58}, {"member": "CsCl-type RuSi(110)", "rev-vdW-DF2": 0.28, "r²SCAN+rVV10": 0.31, "optB88-vdW": 0.12, "RPBE": 0.36}, {"member": "D0₂₃-ZrAl₃(110)", "rev-vdW-DF2": 1.42, "r²SCAN+rVV10": 1.54, "RPBE": 1.5}, {"member": "Ir(111)", "rev-vdW-DF2": -0.43, "r²SCAN+rVV10": -0.59, "optB88-vdW": -0.38, "RPBE": -0.4}, {"member": "Ir(211)", "rev-vdW-DF2": -0.75, "r²SCAN+rVV10": -0.91, "optB88-vdW": -0.7, "RPBE": -0.74}, {"member": "IrAl(110)", "rev-vdW-DF2": -0.2, "r²SCAN+rVV10": -0.34, "optB88-vdW": -0.2, "RPBE": 0.13}, {"member": "IrSi(011)", "rev-vdW-DF2": 0.92, "r²SCAN+rVV10": 0.8, "optB88-vdW": 0.89, "RPBE": 0.77}, {"member": "MnP-type RhSi(011)", "rev-vdW-DF2": 0.94, "r²SCAN+rVV10": 0.75, "optB88-vdW": 0.92, "RPBE": 0.76}, {"member": "Mo(110)", "rev-vdW-DF2": -0.78, "r²SCAN+rVV10": -0.87, "optB88-vdW": -0.78, "RPBE": -0.69}, {"member": "Mo(111)", "rev-vdW-DF2": -1.1, "r²SCAN+rVV10": -1.14, "optB88-vdW": -1.02, "RPBE": -1.04}, {"member": "Mo(321)", "rev-vdW-DF2": -0.41, "r²SCAN+rVV10": -0.53, "optB88-vdW": -0.5, "RPBE": -0.48}, {"member": "Mo₃Si(110)", "rev-vdW-DF2": 0.3, "r²SCAN+rVV10": 0.35, "optB88-vdW": 0.37, "RPBE": 0.32}, {"member": "Mo₅Si₃(110)", "rev-vdW-DF2": 1.31, "r²SCAN+rVV10": 1.36, "optB88-vdW": 1.33, "RPBE": 1.43}, {"member": "NbSi₂(10-12)", "note": "CCC* moves an atom of the slab by 0.91 Å, so it doesn't simply lie on the face as that was cut.", "rev-vdW-DF2": 0.82, "r²SCAN+rVV10": 0.91, "optB88-vdW": 0.86, "RPBE": 0.85}, {"member": "Ni(111)", "rev-vdW-DF2": 0.28, "r²SCAN+rVV10": 0.24, "optB88-vdW": 0.3, "RPBE": 0.34}, {"member": "NiAl(110)", "rev-vdW-DF2": -0.39, "r²SCAN+rVV10": -0.51, "optB88-vdW": -0.4, "RPBE": -0.28}, {"member": "NiSi(111)", "note": "C* moves distant atoms of the slab by up to 0.46 Å, so its energy may include a change of the face itself.", "rev-vdW-DF2": 0.24, "r²SCAN+rVV10": 0.09, "optB88-vdW": 0.21, "RPBE": 0.14}, {"member": "NiSi₂(111)", "rev-vdW-DF2": 0.93, "r²SCAN+rVV10": 1.18, "optB88-vdW": 0.85, "RPBE": 0.92}, {"member": "PtSi(011)", "note": "CCC* moves an atom of the slab by 0.86 Å, so it doesn't simply lie on the face as that was cut.", "rev-vdW-DF2": 1.85, "r²SCAN+rVV10": 1.76, "optB88-vdW": 1.88, "RPBE": 1.64}, {"member": "Rh(111)", "rev-vdW-DF2": -0.23, "r²SCAN+rVV10": -0.38, "optB88-vdW": -0.19, "RPBE": -0.21}, {"member": "Rh(211)", "rev-vdW-DF2": -0.97, "r²SCAN+rVV10": -1.13, "optB88-vdW": -0.88, "RPBE": -0.92}, {"member": "RhAl(110)", "rev-vdW-DF2": 0.08, "r²SCAN+rVV10": -0.09, "optB88-vdW": 0.06, "RPBE": 0.18}, {"member": "Ru(0001)", "rev-vdW-DF2": -0.27, "r²SCAN+rVV10": -0.4, "optB88-vdW": -0.25, "RPBE": -0.23}, {"member": "Ru(10-11)", "rev-vdW-DF2": -0.66, "r²SCAN+rVV10": -0.84, "optB88-vdW": -0.59, "RPBE": -0.59}, {"member": "Ru(10-15)", "rev-vdW-DF2": -0.92, "r²SCAN+rVV10": -1.08, "optB88-vdW": -0.82, "RPBE": -0.85}, {"member": "RuAl(100)", "rev-vdW-DF2": 0.07, "r²SCAN+rVV10": 0.0, "optB88-vdW": 0.09, "RPBE": 0.09}, {"member": "RuAl(110)", "rev-vdW-DF2": -0.3, "r²SCAN+rVV10": -0.37, "optB88-vdW": -0.32, "RPBE": -0.2}, {"member": "TaSi₂(10-12)", "note": "CCC* moves an atom of the slab by 0.9 Å, so it doesn't simply lie on the face as that was cut. C* moves an atom of the slab by 0.83 Å, so it doesn't simply lie on the face as that was cut.", "rev-vdW-DF2": 0.87, "r²SCAN+rVV10": 1.03, "optB88-vdW": 0.85, "RPBE": 0.88}, {"member": "TiSi(210)", "note": "C* moves an atom of the slab by 1.02 Å, so it doesn't simply lie on the face as that was cut.", "rev-vdW-DF2": 0.77, "r²SCAN+rVV10": 0.84, "optB88-vdW": 0.73, "RPBE": 0.97}, {"member": "ZrSi₂(021)", "rev-vdW-DF2": -0.04, "r²SCAN+rVV10": -0.2, "optB88-vdW": -0.09, "RPBE": 0.04}, {"member": "tetragonal MoSi₂(112)", "note": "CCC* moves distant atoms of the slab by up to 0.52 Å, so its energy may include a change of the face itself. C* moves distant atoms of the slab by up to 0.43 Å, so its energy may include a change of the face itself.", "rev-vdW-DF2": 1.12, "r²SCAN+rVV10": 1.32, "optB88-vdW": 1.11, "RPBE": 1.15}, {"member": "tetragonal WSi₂(112)", "note": "CCC* moves distant atoms of the slab by up to 0.5 Å, so its energy may include a change of the face itself. C* moves distant atoms of the slab by up to 0.41 Å, so its energy may include a change of the face itself.", "rev-vdW-DF2": 0.92, "r²SCAN+rVV10": 1.1, "optB88-vdW": 0.91, "RPBE": 0.94}, {"member": "γ-TiAl(110)", "rev-vdW-DF2": 0.44, "r²SCAN+rVV10": 0.46, "optB88-vdW": 0.29, "RPBE": 0.53}, {"member": "δ-Ni₂Si(100)", "rev-vdW-DF2": 0.04, "r²SCAN+rVV10": -0.13, "optB88-vdW": 0.22, "RPBE": 0.16}, {"member": "η₂-CuAl(001)", "rev-vdW-DF2": -0.05, "r²SCAN+rVV10": -0.11, "optB88-vdW": -0.13, "RPBE": -0.12}, {"member": "θ-CuAl₂(001)", "note": "CCC* moves an atom of the slab by 0.86 Å, so it doesn't simply lie on the face as that was cut.", "rev-vdW-DF2": 0.06, "r²SCAN+rVV10": 0.17, "optB88-vdW": 0.09, "RPBE": 0.15}, {"member": "θ-CuAl₂(101)", "note": "CCC* moves an atom of the slab by 0.89 Å, so it doesn't simply lie on the face as that was cut. C* moves an atom of the slab by 0.9 Å, so it doesn't simply lie on the face as that was cut. C2* moves an atom of the slab by 0.76 Å, so it doesn't simply lie on the face as that was cut.", "rev-vdW-DF2": 0.56, "r²SCAN+rVV10": 0.51, "optB88-vdW": 0.51, "RPBE": 0.75}]}, {"quantity": "the barrier, as the rise from the reactants to the highest of them, the top and the products, in eV", "methods_and_checks": ["Plane-wave PAW DFT. rev-vdW-DF2 made the structures and vibrations, from starts that learned potentials proposed, and r²SCAN+rVV10, optB88-vdW and RPBE are single points on those structures. optB88-vdW is close kin to rev-vdW-DF2, so their agreement shows little, and RPBE has no dispersion, so it binds large fragments too weakly. A star marks what is adsorbed. Each fragment is alone in its cell on a clean face, where a film that grows is crowded and rough. Energies are electronic, with no zero-point energy unless they say so. Against 15 barriers of small molecules on Ru, Rh, Ir and NiAl, derived from measurements (three are those of functionals that match molecular beams, one of them RPBE), the mean absolute error was 0.41 eV (46% of the mean size) in rev-vdW-DF2, 0.50 (55%) in r²SCAN+rVV10, 0.35 (39%) in optB88-vdW and 0.16 (18%) in RPBE. On average rev-vdW-DF2 put the 7 from the gas 0.56 eV (77%) too low, the 5 splittings on the surface 0.29 eV (31%) too low and the 3 recombinations 0.28 eV (22%) too high. In rev-vdW-DF2, 29 differences between them of over 0.2 eV (0.87 on average) were 58% off, and 86% had the right sign. So rev-vdW-DF2 missed our pass mark (0.2 eV and 25%, with differences under 50% off and 85% right in sign). RPBE met it. Trends between faces are barely tested. No measured case had a halogen, a precursor or a large ligand, or was on Mo or a silicide. No measured case had B, Si, P, a bare cluster or a C–C scission, and the error in an energy of formation grows with each atom."], "members": [{"member": "Al₃Sc(111)", "note": "C* has an atom of C sunk below the slab's outer ones, and lies 0.60 eV in rev-vdW-DF2 under its lowest pose without that. Sites under a face weren't sought, so another face's or fragment's may have been missed. C2* moves an atom of the slab by 0.87 Å, so it doesn't simply lie on the face as that was cut.", "rev-vdW-DF2": 1.06, "r²SCAN+rVV10": 0.95, "optB88-vdW": 1.08, "RPBE": 1.43}, {"member": "Al₃Ta(110)", "note": "The top moves an atom of the slab by 0.93 Å, so it doesn't simply lie on the face as that was cut.", "rev-vdW-DF2": 2.9, "r²SCAN+rVV10": 3.27, "optB88-vdW": 2.92, "RPBE": 3.09}, {"member": "Al₃Ti(110)", "note": "The top moves an atom of the slab by 0.91 Å, so it doesn't simply lie on the face as that was cut. ", "rev-vdW-DF2": 2.37, "r²SCAN+rVV10": 2.62, "optB88-vdW": 2.35, "RPBE": 2.6}, {"member": "C54-TiSi₂(111)", "note": "CCC* moves an atom of the slab by 0.86 Å, so it doesn't simply lie on the face as that was cut. C* moves an atom of the slab by 1.31 Å, so it doesn't simply lie on the face as that was cut. The top moves an atom of the slab by 0.9 Å, so it doesn't simply lie on the face as that was cut.", "rev-vdW-DF2": 1.24, "r²SCAN+rVV10": 1.28, "optB88-vdW": 1.16, "RPBE": 1.27}, {"member": "CoAl(110)", "note": "CCC* has a moment, but r²SCAN+rVV10 would make the whole slab a magnet. So that method ran without spin, and its energy includes rev-vdW-DF2's change with spin, of -0.00 eV. CCC* had the program's warning on its electronic state: unconfirmed state. C2* had the program's warning on its electronic state: unconfirmed nonmagnetic state.", "rev-vdW-DF2": 1.19, "r²SCAN+rVV10": 1.14, "optB88-vdW": 1.2, "RPBE": 1.41}, {"member": "CoSi(100)", "note": "C* moves an atom of the slab by 0.83 Å, so it doesn't simply lie on the face as that was cut.", "rev-vdW-DF2": 1.27, "r²SCAN+rVV10": 1.26, "optB88-vdW": 1.28, "RPBE": 1.25}, {"member": "CoSi₂(110)", "rev-vdW-DF2": 1.83, "r²SCAN+rVV10": 1.87, "optB88-vdW": 1.79, "RPBE": 1.89}, {"member": "CoSi₂(111)", "note": "CCC* moves an atom of the slab by 1.05 Å, so it doesn't simply lie on the face as that was cut. C* moves an atom of the slab by 1.04 Å, so it doesn't simply lie on the face as that was cut. The top moves an atom of the slab by 1.09 Å, so it doesn't simply lie on the face as that was cut.", "rev-vdW-DF2": 0.87, "r²SCAN+rVV10": 0.82, "optB88-vdW": 0.85, "RPBE": 0.92}, {"member": "CsCl-type RuSi(110)", "rev-vdW-DF2": 1.81, "r²SCAN+rVV10": 1.9, "optB88-vdW": 1.77, "RPBE": 1.78}, {"member": "D0₂₃-ZrAl₃(110)", "note": "The top moves an atom of the slab by 0.8 Å, so it doesn't simply lie on the face as that was cut.", "rev-vdW-DF2": 2.18, "r²SCAN+rVV10": 2.41, "optB88-vdW": 2.13, "RPBE": 2.27}, {"member": "Ir(111)", "rev-vdW-DF2": 1.05, "r²SCAN+rVV10": 1.03, "optB88-vdW": 1.04, "RPBE": 1.01}, {"member": "Ir(211)", "rev-vdW-DF2": 1.3, "r²SCAN+rVV10": 1.29, "optB88-vdW": 1.38, "RPBE": 1.37}, {"member": "IrAl(110)", "rev-vdW-DF2": 1.28, "r²SCAN+rVV10": 1.25, "optB88-vdW": 1.37, "RPBE": 1.4}, {"member": "IrSi(011)", "rev-vdW-DF2": 1.75, "r²SCAN+rVV10": 1.93, "optB88-vdW": 1.65, "RPBE": 1.65}, {"member": "MnP-type RhSi(011)", "rev-vdW-DF2": 2.28, "r²SCAN+rVV10": 2.4, "optB88-vdW": 2.23, "RPBE": 2.21}, {"member": "Mo(110)", "rev-vdW-DF2": 0.87, "r²SCAN+rVV10": 0.92, "optB88-vdW": 0.89, "RPBE": 0.9}, {"member": "Mo(111)", "rev-vdW-DF2": 0.71, "r²SCAN+rVV10": 0.76, "optB88-vdW": 0.68, "RPBE": 0.64}, {"member": "Mo(321)", "rev-vdW-DF2": 0.45, "r²SCAN+rVV10": 0.46, "optB88-vdW": 0.44, "RPBE": 0.45}, {"member": "Mo₃Si(110)", "rev-vdW-DF2": 1.23, "r²SCAN+rVV10": 1.3, "optB88-vdW": 1.29, "RPBE": 1.08}, {"member": "Mo₅Si₃(110)", "note": "On a rigid slab the saddle has no imaginary mode, so its lowest one is left out of the rates.", "rev-vdW-DF2": 1.79, "r²SCAN+rVV10": 2.02, "optB88-vdW": 1.85, "RPBE": 2.03}, {"member": "NbSi₂(10-12)", "note": "CCC* moves an atom of the slab by 0.91 Å, so it doesn't simply lie on the face as that was cut. On a rigid slab the saddle has no imaginary mode, so its lowest one is left out of the rates. ", "rev-vdW-DF2": 2.05, "r²SCAN+rVV10": 2.19, "optB88-vdW": 2.09, "RPBE": 2.06}, {"member": "Ni(111)", "note": "The top moves an atom of the slab by 1.14 Å, so it doesn't simply lie on the face as that was cut. The minimum just after the top lies 0.59 eV below the products apart, so the way back from there is that much higher.", "rev-vdW-DF2": 1.41, "r²SCAN+rVV10": 1.55, "optB88-vdW": 1.46, "RPBE": 1.58}, {"member": "NiAl(110)", "rev-vdW-DF2": 1.16, "r²SCAN+rVV10": 1.11, "optB88-vdW": 1.22, "RPBE": 1.18}, {"member": "NiSi(111)", "note": "C* moves distant atoms of the slab by up to 0.46 Å, so its energy may include a change of the face itself. ", "rev-vdW-DF2": 2.1, "r²SCAN+rVV10": 2.23, "optB88-vdW": 2.07, "RPBE": 2.04}, {"member": "NiSi₂(111)", "note": "The top moves an atom of the slab by 0.98 Å, so it doesn't simply lie on the face as that was cut.", "rev-vdW-DF2": 1.62, "r²SCAN+rVV10": 1.79, "optB88-vdW": 1.68, "RPBE": 1.92}, {"member": "PtSi(011)", "note": "CCC* moves an atom of the slab by 0.86 Å, so it doesn't simply lie on the face as that was cut. ", "rev-vdW-DF2": 2.66, "r²SCAN+rVV10": 2.68, "optB88-vdW": 2.62, "RPBE": 2.62}, {"member": "Rh(111)", "rev-vdW-DF2": 1.17, "r²SCAN+rVV10": 1.15, "optB88-vdW": 1.23, "RPBE": 1.19}, {"member": "Rh(211)", "rev-vdW-DF2": 1.01, "r²SCAN+rVV10": 1.04, "optB88-vdW": 1.06, "RPBE": 1.01}, {"member": "RhAl(110)", "rev-vdW-DF2": 1.44, "r²SCAN+rVV10": 1.38, "optB88-vdW": 1.53, "RPBE": 1.36}, {"member": "Ru(0001)", "note": "On the lowest proposed path DFT couldn't converge this step's saddle, so the barrier is only an estimate, which may be too high or too low.", "r²SCAN+rVV10": 1.34, "RPBE": 1.37}, {"member": "Ru(10-11)", "rev-vdW-DF2": 0.85, "r²SCAN+rVV10": 0.84, "optB88-vdW": 0.87, "RPBE": 0.87}, {"member": "Ru(10-15)", "rev-vdW-DF2": 0.94, "r²SCAN+rVV10": 0.9, "optB88-vdW": 1.04, "RPBE": 1.0}, {"member": "RuAl(100)", "rev-vdW-DF2": 1.34, "r²SCAN+rVV10": 1.28, "optB88-vdW": 1.45, "RPBE": 1.48}, {"member": "RuAl(110)", "rev-vdW-DF2": 1.0, "r²SCAN+rVV10": 1.02, "optB88-vdW": 1.0, "RPBE": 1.02}, {"member": "TaSi₂(10-12)", "note": "CCC* moves an atom of the slab by 0.9 Å, so it doesn't simply lie on the face as that was cut. C* moves an atom of the slab by 0.83 Å, so it doesn't simply lie on the face as that was cut.", "rev-vdW-DF2": 1.9, "r²SCAN+rVV10": 1.98, "optB88-vdW": 1.87, "RPBE": 1.95}, {"member": "TiSi(210)", "note": "C* moves an atom of the slab by 1.02 Å, so it doesn't simply lie on the face as that was cut. The top moves an atom of the slab by 0.79 Å, so it doesn't simply lie on the face as that was cut.", "rev-vdW-DF2": 2.01, "r²SCAN+rVV10": 2.12, "optB88-vdW": 2.01, "RPBE": 2.2}, {"member": "ZrSi₂(021)", "note": "The top moves an atom of the slab by 1.07 Å, so it doesn't simply lie on the face as that was cut.", "rev-vdW-DF2": 1.38, "r²SCAN+rVV10": 1.51, "RPBE": 1.48}, {"member": "tetragonal MoSi₂(112)", "note": "CCC* moves distant atoms of the slab by up to 0.52 Å, so its energy may include a change of the face itself. C* moves distant atoms of the slab by up to 0.43 Å, so its energy may include a change of the face itself.", "rev-vdW-DF2": 1.75, "r²SCAN+rVV10": 1.99, "optB88-vdW": 1.78, "RPBE": 1.86}, {"member": "tetragonal WSi₂(112)", "note": "CCC* moves distant atoms of the slab by up to 0.5 Å, so its energy may include a change of the face itself. C* moves distant atoms of the slab by up to 0.41 Å, so its energy may include a change of the face itself.", "rev-vdW-DF2": 1.93, "r²SCAN+rVV10": 2.1, "optB88-vdW": 1.94, "RPBE": 1.98}, {"member": "γ-TiAl(110)", "note": "The top moves an atom of the slab by 1.12 Å, so it doesn't simply lie on the face as that was cut. ", "rev-vdW-DF2": 1.57, "r²SCAN+rVV10": 1.75, "optB88-vdW": 1.48, "RPBE": 1.73}, {"member": "δ-Ni₂Si(100)", "note": "The top moves an atom of the slab by 0.81 Å, so it doesn't simply lie on the face as that was cut.", "rev-vdW-DF2": 1.42, "r²SCAN+rVV10": 1.43, "optB88-vdW": 1.48, "RPBE": 1.51}, {"member": "η₂-CuAl(001)", "rev-vdW-DF2": 1.07, "r²SCAN+rVV10": 1.12, "optB88-vdW": 1.1, "RPBE": 1.09}, {"member": "θ-CuAl₂(001)", "note": "CCC* moves an atom of the slab by 0.86 Å, so it doesn't simply lie on the face as that was cut. The top moves distant atoms of the slab by up to 0.6 Å, so its energy may include a change of the face itself. ", "r²SCAN+rVV10": 1.43, "optB88-vdW": 1.43, "RPBE": 1.42}, {"member": "θ-CuAl₂(101)", "note": "CCC* moves an atom of the slab by 0.89 Å, so it doesn't simply lie on the face as that was cut. C* moves an atom of the slab by 0.9 Å, so it doesn't simply lie on the face as that was cut. C2* moves an atom of the slab by 0.76 Å, so it doesn't simply lie on the face as that was cut. The top moves an atom of the slab by 0.85 Å, so it doesn't simply lie on the face as that was cut.", "rev-vdW-DF2": 1.51, "r²SCAN+rVV10": 1.56, "optB88-vdW": 1.48, "RPBE": 1.55}]}]}